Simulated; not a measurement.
{"formula": "Cs2Al2Sb2O7", "space_group": "P-3m1", "property": "relaxed structure and formation energy", "method": {"name": "r²SCAN", "program": "dft", "known_error": "On oxides and halides in our tests, it missed measured formation enthalpies by 0.07 eV per atom and volumes by 1% on average. Its competing phases and elements may have used any of our builds. Put on one zero, their energies agreed within 0.13 meV per atom in nine of ten, but about one magnetic run in fifty ended in another state."}, "notes": ["A learned potential took the relaxation's first steps, and DFT finished it. No distortion of lower symmetry was looked for, except any that an order of spins or orbitals brings, so the crystal may be unstable against one.", "The values with spin–orbit coupling rest on a further run, with no atom moved. All the others leave it out.", "The hull is built from a list of measured and predicted phases of these elements, in the same method. Most of those were relaxed by a learned potential and then loosely by DFT, which in a few left the potential's cell as it was.", "A label such as O1 counts that element's sites, in the structure's order.", "The formation energy is relative to bcc Cs, fcc Al, rhombohedral Sb and O₂ molecules.", "Our list of phases has no other structure of this formula, so none was compared.", "The gap in r²SCAN is typically 20 to 30% too narrow, by our tests."], "values": {"formation_energy_eV_per_atom": -2.325, "energy_above_hull_meV_per_atom": 0, "cohesive_energy_eV_per_atom": 4.9, "band_gap_eV": 4.02, "gap_is_direct": false, "least_direct_gap_eV": 4.09, "density_g_per_cm3": 4.41, "volume_Å3_per_atom": 19.57, "magnetic_order": "none", "formation_energy_with_spin_orbit_eV_per_atom": -2.32, "band_gap_with_spin_orbit_eV": 4.02, "least_direct_gap_with_spin_orbit_eV": 4.08, "dimensions_of_bonding": 3, "is_polar": false, "nearest_neighbours_Å": {"Al–O": 1.71, "Sb–O": 1.96, "Cs–O": 3.12}, "neighbours": {"Cs": "9 O (6 at 3.12 and 3 at 3.42 Å)", "Al": "4 O (1 at 1.71 and 3 at 1.78 Å) [AlO₄ tetrahedron]", "Sb": "3 O at 1.96 Å [SbO₃ trigonal pyramid]", "O1": "2 Al at 1.71 Å (180° apart)", "O2": "1 Al at 1.78 Å, 1 Sb at 1.96 Å (Al–O–Sb 126°) and 3 Cs (2 at 3.12 and 1 at 3.42 Å)"}, "shortest_distances_of_other_pairs_Å": {"Al–Sb": 3.33, "Al–Al": 3.42, "Cs–Cs": 3.74, "Cs–Al": 3.81}, "lowest_mixture_of_other_formulas": [{"formula": "CsSbO2", "space_group": "C2/c", "share_of_atoms": 0.564, "formation_energy_eV_per_atom": -1.635, "structure_is_from": "the Materials Project"}, {"formula": "CsAl11O17", "space_group": "P6_3/mmc", "share_of_atoms": 0.372, "formation_energy_eV_per_atom": -3.24, "structure_is_by_analogy": true}, {"formula": "AlSbO3", "space_group": "R-3", "share_of_atoms": 0.064, "formation_energy_eV_per_atom": -2.375, "structure_is_from": "Alexandria"}], "energy_above_that_mixture_meV_per_atom": -46}, "structure": {"cell": {"a": 5.726, "c": 8.96}, "sites": [["Cs", "2d", "1/3", "2/3", 0.4024], ["Al", "2c", 0, 0, 0.1906], ["Sb", "2d", "1/3", "2/3", 0.8546], ["O", "1a", 0, 0, 0], ["O", "6i", 0.1671, 0.8329, 0.7372]], "relaxed_in": "r²SCAN", "before_relaxation": {"source": "a calculated one from the Materials Project", "space_group": "P-3m1", "cell": {"a": 5.788, "c": 9.118}, "sites": [["Cs", "2d", "1/3", "2/3", 0.4025], ["Al", "2c", 0, 0, 0.1895], ["Sb", "2d", "1/3", "2/3", 0.853], ["O", "1a", 0, 0, 0], ["O", "6i", 0.1663, 0.8337, 0.7367]]}}, "notes_on_the_results": {"notes": ["Through its 4 O, Al shares corners with 1 Al (Al–O–Al 180°) and 3 Sb. Through its 3 O, Sb shares corners with 3 Al. That count leaves out Cs.", "The relaxed crystal is itself among the listed phases, one from the Materials Project, and the Materials Project or the COD lists a sample in its space group.", "No moments survive from a start with parallel spins.", "The band gap is indirect, from a point near k = (0.2, 0.18, 0.02) to K. The least direct gap lies at K. Here k is in the reciprocal axes of the conventional cell."]}, "run_times": {"relaxation_and_ground_state": ["r²SCAN single point, 3 runs (13 atoms): from 7 s (36 k-points) to 14 s (240 k-points) on 4 vCPUs (AMD EPYC), summing to 33 s.", "r²SCAN relaxation (13 atoms, 48 k-points, 5 steps): 27 s on 4 vCPUs (Intel Xeon).", "r²SCAN single point with band energies, 2 runs (13 atoms, 48 k-points): 9 s (bands at 18 k-points) and 14 s (bands at 53 k-points) on 4 vCPUs (AMD EPYC).", "r²SCAN+SOC single point with band energies (13 atoms, 36 k-points, bands at 12 k-points): 8 s on 16 vCPUs (AMD EPYC).", "Together these used 7.7 vCPU-minutes."]}}